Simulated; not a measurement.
{"material": "MoNi₄ on Si(001)", "family": "metallic compounds on silicon and germanium", "design": {"semiconductor": "Si", "face": "(001)", "contact": "MoNi4"}, "name": "MoNi₄ on Si(001)", "semiconductor": "Si", "semiconductor_face": "(001)", "contact": "MoNi4", "contact_structure": "relaxed from COD 1523776", "contact_space_group": "I4/m", "spin": "none, so any magnetic order is left out", "terminating_element": null, "segregated_element": null, "method": "Periodic cells of alternating semiconductor and contact, each with two interfaces and its own orientation of the contact, which takes the strain. The learned potential PET-MAD chose each cell's endings and arrangement. Our DFT code then relaxed all but the semiconductor's middle in r²SCAN (PAW, 480 eV). A barrier joins r²SCAN's Fermi level to the bulk's HSE06 band edges through the electrostatic potential in that middle, with spin–orbit coupling in the valence edge. It and the interface energy are means of the cell's two interfaces. The interface energy is against the bulk semiconductor and the strained contact, whose strain energy is the learned potential's, at the chemical potentials given, which are in the middle of any range that is left free, and against the pure element for any added atoms. That with no reservoir has each cell at the potentials that favour it least, of those that the two crystals allow. A relaxation has settled once its forces are under 0.12 eV/Å and the next step promises under 0.03 eV, or once they are under 0.35 eV/Å and two steps have gained under 0.03 eV.", "check_against_measurements": {"summary": "This method failed its comparison with measurements on such contacts. Against published barriers of 12 compound contacts on Si and Ge, half of them sputtered nitrides and most with one reading, it was 0.30 eV off (root mean square). The difference between two contacts was 0.36 eV off, which is worse than the 0.26 eV of predicting none, and had the right sign in only 7 of 18 pairs that differ by 0.2 eV or more. Three of the nitrides, including the worst miss, had an amorphous layer at the interface, which the calculation lacks, but it fails without them too. SiGe and interface energies are unchecked. So these values are this method's, and aren't known to be a real contact's.", "properties": {}}, "notes": ["every interface is clean and at 0 K; the search lets the outer 3 to 4 Å of each crystal mix, which for a reactive metal can take up most or all of the contact, as that may be only 11 Å thick", "the search is short and can miss the lowest arrangement, and the barriers have no image lowering or band bending", "the k-mesh is shifted to leave out the zone's centre, so states at a band's very edge aren't sampled; a negative barrier means that the Fermi level lies in the band, and its size is rough", "VASP supplied the band edges' small steps from the k-mesh to the true extrema, and the spin–orbit shift"], "caution": "Some of these results are doubtful; see the notes after them.", "electron_barrier_eV": 0.44, "hole_barrier_eV": 0.68, "hse06_band_gap_eV": 1.12, "interface_energy_J_per_m2": -0.25, "interface_energy_with_no_reservoir_J_per_m2": -0.2, "values_are": "means over the cells", "cells_without_a_result": 0, "barrier_standard_error_eV": 0.1, "barrier_standard_error_is": "from the 0.14 eV by which such a contact's cells usually scatter", "chemical_potentials_against_the_elements_eV": {"Si": 0.0, "Mo": -0.09, "Ni": -0.02}, "cells": [{"contact_face": "(100)", "contact_strains_percent": [3.0, -4.1], "area_angstrom2": 59.2, "formula": "Mo12Ni64Si66", "electron_barrier_eV": 0.49, "hole_barrier_eV": 0.63, "interface_energy_J_per_m2": -0.28, "depth_of_the_deepest_atom_whose_bonding_differs_from_the_bulks_angstrom": 5.5, "k_mesh": [6, 4, 1], "largest_force_eV_per_angstrom": 0.069, "relaxation_settled": true, "thickest_mixed_layer_angstrom": 2.2, "contact_atoms": 76, "contact_atoms_over_3.6_angstrom_from_the_semiconductors": 36, "structure_from_the_learned_potential": {"lattice_angstrom": [[3.846, 3.846, 0.0], [-7.693, 7.693, 0.0], [0.442, 0.478, 34.709]], "species": ["Ni", "Ni", "Ni", "Mo", "Mo", "Mo", "Ni", "Ni", "Ni", "Ni", "Ni", "Ni", "Ni", "Ni", "Ni", "Ni", "Si", "Si", "Si", "Ni", "Ni", "Si", "Si", "Si", "Si", "Si", "Ni", "Ni", "Si", "Si", "Si", "Si", "Si", "Si", "Si", "Si", "Si", "Si", "Si", "Si", "Si", "Si", "Si", "Si", "Si", "Si", "Si", "Si", "Si", "Si", "Si", "Si", "Si", "Si", "Si", "Si", "Si", "Si", "Si", "Si", "Si", "Si", "Si", "Si", "Si", "Si", "Si", "Si", "Si", "Si", "Si", "Si", "Si", "Si", "Si", "Si", "Si", "Si", "Si", "Si", "Ni", "Ni", "Si", "Si", "Si", "Si", "Si", "Ni", "Ni", "Si", "Ni", "Ni", "Ni", "Ni", "Ni", "Ni", "Ni", "Ni", "Ni", "Ni", "Mo", "Mo", "Mo", "Ni", "Ni", "Ni", "Ni", "Ni", "Ni", "Ni", "Ni", "Ni", "Ni", "Ni", "Ni", "Mo", "Mo", "Mo", "Ni", "Ni", "Ni", "Ni", "Ni", "Ni", "Ni", "Ni", "Ni", "Ni", "Ni", "Ni", "Mo", "Mo", "Mo", "Ni", "Ni", "Ni", "Ni", "Ni", "Ni", "Ni", "Ni", "Ni"], "cartesian_positions_angstrom": [[-5.721, 7.594, -13.799], [-0.622, 2.478, -13.771], [-3.15, 5.007, -13.744], [-3.258, 7.459, -13.267], [1.844, 2.379, -13.251], [-0.715, 4.904, -13.215], [-3.439, 9.858, -12.763], [-0.883, 7.287, -12.699], [1.662, 4.754, -12.679], [0.267, 0.806, -12.189], [-4.825, 5.904, -12.121], [-2.261, 3.36, -11.988], [-4.925, 8.348, -11.454], [0.15, 3.265, -11.31], [-2.363, 5.794, -11.255], [2.674, 3.134, -10.841], [-6.552, 6.855, -10.86], [-1.373, 1.633, -10.752], [-3.956, 4.214, -10.767], [-2.509, 8.371, -10.698], [0.155, 5.686, -10.521], [1.129, 1.557, -10.176], [-4.028, 6.742, -10.092], [-1.401, 4.216, -9.86], [-1.469, 6.745, -9.321], [-4.219, 9.265, -9.338], [-0.264, 2.427, -8.731], [-7.477, 7.57, -8.597], [1.464, 5.267, -8.612], [-5.731, 5.994, -8.593], [-1.969, 3.62, -7.586], [-5.717, 8.505, -7.545], [-1.881, 7.847, -7.323], [1.83, 3.292, -7.393], [-0.038, 0.01, -6.162], [-0.088, 3.804, -6.126], [0.06, 7.697, -6.09], [-3.911, 7.716, -6.136], [0.0, 1.923, -4.76], [0.0, 5.77, -4.76], [-3.846, 5.77, -4.76], [-3.846, 9.616, -4.76], [-5.77, 5.77, -3.4], [1.923, 1.923, -3.4], [-1.923, 1.923, -3.4], [-1.923, 5.77, -3.4], [-5.77, 7.693, -2.04], [1.923, 3.846, -2.04], [-1.923, 3.846, -2.04], [-1.923, 7.693, -2.04], [0.0, 7.693, -0.68], [-3.846, 7.693, -0.68], [0.0, 0.0, -0.68], [0.0, 3.846, -0.68], [-3.846, 5.77, 0.68], [-3.846, 9.616, 0.68], [0.0, 1.923, 0.68], [0.0, 5.77, 0.68], [-1.923, 1.923, 2.04], [-1.923, 5.77, 2.04], [-1.923, 9.616, 2.04], [-5.77, 9.616, 2.04], [-1.923, 3.846, 3.4], [-1.923, 7.693, 3.4], [-5.77, 7.693, 3.4], [1.923, 3.846, 3.4], [0.0, 0.0, 4.76], [0.0, 3.846, 4.76], [-3.846, 3.846, 4.76], [-3.846, 7.693, 4.76], [0.013, 1.888, 6.175], [0.018, 5.778, 6.214], [-3.835, 5.813, 6.077], [-3.879, 9.589, 6.081], [-1.858, 1.865, 7.636], [-5.811, 6.345, 7.286], [-1.975, 6.135, 7.488], [1.9, 1.066, 7.404], [1.81, 3.503, 8.247], [-1.562, 8.236, 8.502], [-3.963, 9.546, 8.502], [0.16, 0.479, 8.923], [-0.025, 2.922, 9.662], [-5.314, 8.118, 9.79], [-2.708, 5.428, 9.655], [2.573, 3.042, 10.479], [-0.177, 5.573, 10.385], [-1.812, 1.58, 9.98], [-4.236, 4.036, 10.439], [-2.788, 8.112, 10.467], [-6.712, 6.59, 10.689], [-1.657, 3.934, 11.016], [-4.247, 6.509, 11.061], [0.827, 1.429, 11.16], [0.79, 3.88, 11.725], [-1.856, 6.37, 11.745], [-4.432, 8.96, 11.857], [-3.226, 2.457, 12.342], [-0.665, -0.122, 12.48], [-5.782, 4.982, 12.402], [-3.378, 4.829, 12.907], [-0.837, 2.29, 12.894], [-5.948, 7.382, 12.965], [-0.926, 4.727, 13.43], [-3.497, 7.277, 13.476], [1.603, 2.169, 13.481], [-3.644, 9.702, 14.106], [1.479, 4.605, 14.063], [-1.076, 7.139, 14.055], [-5.049, 5.721, 14.645], [0.073, 0.616, 14.669], [-2.492, 3.171, 14.623], [-5.209, 8.138, 15.207], [-0.097, 3.019, 15.162], [-2.644, 5.569, 15.176], [2.344, 2.893, 15.766], [-0.211, 5.452, 15.759], [-2.766, 8.004, 15.773], [-6.74, 6.614, 16.355], [-1.616, 1.493, 16.349], [-4.169, 4.045, 16.347], [0.8, 1.342, 16.919], [-1.762, 3.901, 16.908], [-4.323, 6.456, 16.914], [-4.459, 8.893, 17.486], [0.662, 3.769, 17.48], [-1.893, 6.322, 17.483], [-0.772, -0.23, 18.039], [-3.33, 2.332, 18.049], [-5.888, 4.89, 18.047], [-0.891, 2.221, 18.628], [-3.439, 4.768, 18.634], [-6.013, 7.341, 18.623], [1.549, 2.096, 19.217], [-1.01, 4.653, 19.227], [-3.566, 7.208, 19.213], [1.389, 4.504, 19.76], [-1.162, 7.046, 19.755], [-3.734, 9.619, 19.741], [-0.028, 0.519, 20.293], [-2.582, 3.078, 20.347], [-5.133, 5.634, 20.312]]}, "structure_relaxed_in_r2scan": {"lattice_angstrom": [[3.846, 3.846, 0.0], [-7.693, 7.693, 0.0], [0.4, 0.455, 34.732]], "species": ["Ni", "Ni", "Ni", "Mo", "Mo", "Mo", "Ni", "Ni", "Ni", "Ni", "Ni", "Ni", "Ni", "Ni", "Ni", "Ni", "Si", "Si", "Si", "Ni", "Ni", "Si", "Si", "Si", "Si", "Si", "Ni", "Ni", "Si", "Si", "Si", "Si", "Si", "Si", "Si", "Si", "Si", "Si", "Si", "Si", "Si", "Si", "Si", "Si", "Si", "Si", "Si", "Si", "Si", "Si", "Si", "Si", "Si", "Si", "Si", "Si", "Si", "Si", "Si", "Si", "Si", "Si", "Si", "Si", "Si", "Si", "Si", "Si", "Si", "Si", "Si", "Si", "Si", "Si", "Si", "Si", "Si", "Si", "Si", "Si", "Ni", "Ni", "Si", "Si", "Si", "Si", "Si", "Ni", "Ni", "Si", "Ni", "Ni", "Ni", "Ni", "Ni", "Ni", "Ni", "Ni", "Ni", "Ni", "Mo", "Mo", "Mo", "Ni", "Ni", "Ni", "Ni", "Ni", "Ni", "Ni", "Ni", "Ni", "Ni", "Ni", "Ni", "Mo", "Mo", "Mo", "Ni", "Ni", "Ni", "Ni", "Ni", "Ni", "Ni", "Ni", "Ni", "Ni", "Ni", "Ni", "Mo", "Mo", "Mo", "Ni", "Ni", "Ni", "Ni", "Ni", "Ni", "Ni", "Ni", "Ni"], "cartesian_positions_angstrom": [[-5.691, 7.612, -13.82], [-0.6, 2.503, -13.772], [-3.12, 5.026, -13.753], [-3.228, 7.486, -13.291], [1.876, 2.398, -13.283], [-0.688, 4.925, -13.235], [-3.406, 9.883, -12.778], [-0.856, 7.309, -12.708], [1.684, 4.767, -12.698], [0.3, 0.839, -12.2], [-4.793, 5.92, -12.132], [-2.237, 3.385, -11.97], [-4.896, 8.361, -11.486], [0.175, 3.28, -11.339], [-2.336, 5.822, -11.27], [2.706, 3.121, -10.88], [-6.522, 6.88, -10.879], [-1.354, 1.618, -10.766], [-3.954, 4.236, -10.766], [-2.488, 8.367, -10.702], [0.162, 5.71, -10.515], [1.161, 1.577, -10.183], [-4.016, 6.752, -10.088], [-1.376, 4.225, -9.868], [-1.467, 6.742, -9.315], [-4.215, 9.258, -9.334], [-0.295, 2.42, -8.777], [-7.398, 7.549, -8.651], [1.482, 5.263, -8.622], [-5.721, 5.935, -8.635], [-1.958, 3.641, -7.6], [-5.74, 8.579, -7.512], [-1.892, 7.822, -7.313], [1.76, 3.33, -7.335], [-0.057, 0.009, -6.179], [-0.126, 3.818, -6.08], [0.059, 7.691, -6.097], [-3.935, 7.704, -6.132], [0.0, 1.923, -4.76], [0.0, 5.77, -4.76], [-3.846, 5.77, -4.76], [-3.846, 9.616, -4.76], [-5.77, 5.77, -3.4], [1.923, 1.923, -3.4], [-1.923, 1.923, -3.4], [-1.923, 5.77, -3.4], [-5.77, 7.693, -2.04], [1.923, 3.846, -2.04], [-1.923, 3.846, -2.04], [-1.923, 7.693, -2.04], [0.0, 7.693, -0.68], [-3.846, 7.693, -0.68], [0.0, 0.0, -0.68], [0.0, 3.846, -0.68], [-3.846, 5.77, 0.68], [-3.846, 9.616, 0.68], [0.0, 1.923, 0.68], [0.0, 5.77, 0.68], [-1.923, 1.923, 2.04], [-1.923, 5.77, 2.04], [-1.923, 9.616, 2.04], [-5.77, 9.616, 2.04], [-1.923, 3.846, 3.4], [-1.923, 7.693, 3.4], [-5.77, 7.693, 3.4], [1.923, 3.846, 3.4], [0.0, 0.0, 4.76], [0.0, 3.846, 4.76], [-3.846, 3.846, 4.76], [-3.846, 7.693, 4.76], [0.032, 1.891, 6.193], [0.032, 5.776, 6.224], [-3.813, 5.798, 6.057], [-3.906, 9.582, 6.066], [-1.836, 1.862, 7.651], [-5.817, 6.307, 7.219], [-1.97, 6.139, 7.493], [1.927, 0.977, 7.392], [1.832, 3.477, 8.23], [-1.568, 8.235, 8.494], [-3.948, 9.527, 8.476], [0.136, 0.468, 8.891], [-0.011, 2.974, 9.658], [-5.345, 8.135, 9.785], [-2.705, 5.472, 9.669], [2.566, 3.092, 10.485], [-0.165, 5.605, 10.354], [-1.787, 1.623, 9.981], [-4.235, 4.065, 10.417], [-2.799, 8.146, 10.466], [-6.722, 6.618, 10.709], [-1.645, 3.971, 11.018], [-4.268, 6.53, 11.059], [0.797, 1.449, 11.144], [0.78, 3.903, 11.705], [-1.858, 6.387, 11.724], [-4.472, 8.972, 11.813], [-3.22, 2.482, 12.32], [-0.663, -0.101, 12.478], [-5.773, 5.009, 12.392], [-3.381, 4.848, 12.902], [-0.845, 2.314, 12.898], [-5.951, 7.399, 12.975], [-0.926, 4.751, 13.417], [-3.496, 7.303, 13.448], [1.594, 2.186, 13.467], [-3.646, 9.717, 14.108], [1.476, 4.623, 14.071], [-1.076, 7.154, 14.064], [-5.04, 5.742, 14.629], [0.073, 0.636, 14.659], [-2.494, 3.194, 14.601], [-5.206, 8.16, 15.208], [-0.096, 3.037, 15.161], [-2.643, 5.587, 15.172], [2.342, 2.908, 15.766], [-0.212, 5.467, 15.762], [-2.768, 8.018, 15.769], [-6.746, 6.622, 16.346], [-1.624, 1.503, 16.343], [-4.174, 4.052, 16.341], [0.793, 1.35, 16.932], [-1.771, 3.905, 16.917], [-4.327, 6.464, 16.926], [-4.463, 8.902, 17.477], [0.653, 3.776, 17.469], [-1.901, 6.327, 17.47], [-0.78, -0.223, 18.042], [-3.34, 2.338, 18.055], [-5.892, 4.892, 18.048], [-0.906, 2.223, 18.633], [-3.45, 4.767, 18.636], [-6.024, 7.339, 18.619], [1.53, 2.091, 19.212], [-1.026, 4.65, 19.226], [-3.581, 7.205, 19.211], [1.369, 4.497, 19.778], [-1.179, 7.04, 19.775], [-3.746, 9.615, 19.757], [-0.045, 0.518, 20.284], [-2.603, 3.074, 20.343], [-5.148, 5.627, 20.3]]}}, {"contact_face": "(001)", "contact_strains_percent": [-4.1, -4.1], "area_angstrom2": 59.2, "formula": "Mo11Ni55Si64", "electron_barrier_eV": 0.38, "hole_barrier_eV": 0.74, "interface_energy_J_per_m2": -0.22, "rough_electron_barriers_at_the_semiconductors_upper_and_lower_faces_from_the_field_in_its_middle_eV": [0.28, 0.49], "depth_of_the_deepest_atom_whose_bonding_differs_from_the_bulks_angstrom": 4.1, "k_mesh": [4, 4, 1], "largest_force_eV_per_angstrom": 0.057, "relaxation_settled": true, "thickest_mixed_layer_angstrom": 2.2, "contact_atoms": 66, "contact_atoms_over_3.6_angstrom_from_the_semiconductors": 26, "structure_from_the_learned_potential": {"lattice_angstrom": [[7.693, 0.0, 0.0], [0.0, 7.693, 0.0], [-3.549, -2.423, 32.806]], "species": ["Ni", "Mo", "Mo", "Ni", "Ni", "Ni", "Ni", "Ni", "Ni", "Ni", "Si", "Si", "Si", "Ni", "Ni", "Si", "Ni", "Ni", "Ni", "Ni", "Ni", "Ni", "Si", "Si", "Si", "Si", "Si", "Si", "Si", "Si", "Si", "Si", "Si", "Si", "Si", "Si", "Si", "Si", "Si", "Si", "Si", "Si", "Si", "Si", "Si", "Si", "Si", "Si", "Si", "Si", "Si", "Si", "Si", "Si", "Si", "Si", "Si", "Si", "Si", "Si", "Si", "Si", "Si", "Si", "Si", "Si", "Si", "Si", "Si", "Si", "Si", "Si", "Si", "Si", "Si", "Si", "Mo", "Si", "Si", "Ni", "Ni", "Ni", "Ni", "Si", "Ni", "Si", "Ni", "Ni", "Si", "Si", "Ni", "Ni", "Ni", "Ni", "Ni", "Mo", "Mo", "Ni", "Ni", "Ni", "Ni", "Ni", "Mo", "Mo", "Ni", "Ni", "Ni", "Ni", "Ni", "Ni", "Ni", "Ni", "Mo", "Mo", "Ni", "Ni", "Ni", "Ni", "Ni", "Ni", "Ni", "Ni", "Mo", "Mo", "Ni", "Ni", "Ni", "Ni", "Ni", "Ni"], "cartesian_positions_angstrom": [[7.459, 6.555, -12.749], [4.485, 0.524, -12.699], [0.584, 4.228, -12.675], [5.165, 5.786, -12.66], [6.751, 1.238, -12.668], [5.954, 3.496, -12.695], [3.638, 2.859, -12.628], [1.419, 1.993, -12.533], [2.812, 5.088, -12.538], [2.14, 7.368, -12.469], [0.447, 0.397, -11.124], [3.745, 6.551, -10.954], [6.49, 4.773, -10.906], [5.225, 2.144, -10.861], [6.144, 7.094, -10.781], [3.072, 1.706, -10.705], [0.81, 5.818, -10.695], [7.506, 2.6, -10.65], [1.949, 3.625, -10.496], [4.22, 4.419, -10.485], [2.116, 7.623, -9.668], [4.525, 0.342, -9.298], [2.418, 5.427, -9.103], [1.197, 1.956, -8.948], [5.374, 5.785, -8.937], [6.169, 2.05, -8.831], [1.935, 3.751, -7.519], [5.777, 3.932, -7.477], [5.786, 0.063, -7.464], [1.932, -0.019, -7.504], [3.853, 3.812, -6.134], [3.844, 0.03, -6.123], [0.013, 3.89, -6.134], [0.023, -0.038, -6.14], [3.846, 5.77, -4.76], [3.846, 1.923, -4.76], [0.0, 5.77, -4.76], [0.0, 1.923, -4.76], [5.77, 1.923, -3.4], [5.77, 5.77, -3.4], [1.923, 1.923, -3.4], [1.923, 5.77, -3.4], [5.77, 3.846, -2.04], [5.77, 7.693, -2.04], [1.923, 3.846, -2.04], [1.923, 7.693, -2.04], [0.0, 0.0, -0.68], [0.0, 3.846, -0.68], [3.846, 0.0, -0.68], [3.846, 3.846, -0.68], [0.0, 1.923, 0.68], [0.0, 5.77, 0.68], [3.846, 1.923, 0.68], [3.846, 5.77, 0.68], [1.923, 5.77, 2.04], [1.923, 1.923, 2.04], [5.77, 5.77, 2.04], [5.77, 1.923, 2.04], [1.923, 7.693, 3.4], [1.923, 3.846, 3.4], [5.77, 7.693, 3.4], [5.77, 3.846, 3.4], [3.846, 3.846, 4.76], [3.846, 0.0, 4.76], [0.0, 3.846, 4.76], [0.0, 0.0, 4.76], [3.953, 5.761, 6.09], [3.704, 1.923, 6.086], [7.757, 5.782, 6.162], [7.534, 1.921, 6.15], [1.812, 1.732, 7.457], [2.075, 5.538, 7.424], [5.547, 1.908, 7.472], [5.827, 5.94, 7.518], [5.837, 3.979, 8.735], [1.882, 3.742, 8.978], [7.508, 2.241, 9.013], [5.63, 0.073, 9.055], [2.568, 6.936, 9.201], [2.36, 1.469, 9.541], [6.81, 6.24, 10.803], [4.034, 0.122, 10.726], [2.426, 5.077, 10.798], [0.166, 4.171, 10.808], [5.609, 3.622, 10.9], [3.39, 2.89, 10.912], [1.357, 7.31, 10.98], [6.381, 0.999, 10.969], [4.659, 5.688, 11.254], [0.822, 1.774, 11.284], [1.679, 3.445, 12.646], [2.473, 1.106, 12.703], [7.044, 2.708, 12.759], [5.484, 7.238, 12.78], [3.132, 6.503, 12.773], [0.832, 5.746, 12.804], [4.8, 1.828, 12.785], [3.943, 4.16, 12.782], [6.258, 4.936, 12.857], [0.052, 0.334, 12.894], [3.191, 2.65, 14.594], [7.0, 6.498, 14.658], [4.689, 5.717, 14.651], [0.904, 1.89, 14.619], [3.932, 0.334, 14.613], [0.088, 4.172, 14.64], [6.258, 1.096, 14.652], [2.397, 4.915, 14.602], [5.505, 3.41, 14.628], [1.657, 7.254, 14.627], [3.174, 6.486, 16.476], [7.022, 2.664, 16.47], [4.715, 1.872, 16.477], [0.86, 5.719, 16.467], [3.938, 4.172, 16.481], [0.084, 0.34, 16.461], [6.256, 4.934, 16.488], [2.41, 1.087, 16.455], [5.493, 7.255, 16.483], [1.657, 3.42, 16.467], [3.17, 2.628, 18.287], [7.026, 6.526, 18.353], [4.754, 5.704, 18.323], [0.842, 1.9, 18.295], [3.935, 0.305, 18.301], [0.062, 4.204, 18.359], [6.254, 1.075, 18.326], [2.406, 4.934, 18.314], [5.518, 3.396, 18.35], [1.654, 7.282, 18.288]]}, "structure_relaxed_in_r2scan": {"lattice_angstrom": [[7.693, 0.0, 0.0], [0.0, 7.693, 0.0], [-3.553, -2.435, 32.851]], "species": ["Ni", "Mo", "Mo", "Ni", "Ni", "Ni", "Ni", "Ni", "Ni", "Ni", "Si", "Si", "Si", "Ni", "Ni", "Si", "Ni", "Ni", "Ni", "Ni", "Ni", "Ni", "Si", "Si", "Si", "Si", "Si", "Si", "Si", "Si", "Si", "Si", "Si", "Si", "Si", "Si", "Si", "Si", "Si", "Si", "Si", "Si", "Si", "Si", "Si", "Si", "Si", "Si", "Si", "Si", "Si", "Si", "Si", "Si", "Si", "Si", "Si", "Si", "Si", "Si", "Si", "Si", "Si", "Si", "Si", "Si", "Si", "Si", "Si", "Si", "Si", "Si", "Si", "Si", "Si", "Si", "Mo", "Si", "Si", "Ni", "Ni", "Ni", "Ni", "Si", "Ni", "Si", "Ni", "Ni", "Si", "Si", "Ni", "Ni", "Ni", "Ni", "Ni", "Mo", "Mo", "Ni", "Ni", "Ni", "Ni", "Ni", "Mo", "Mo", "Ni", "Ni", "Ni", "Ni", "Ni", "Ni", "Ni", "Ni", "Mo", "Mo", "Ni", "Ni", "Ni", "Ni", "Ni", "Ni", "Ni", "Ni", "Mo", "Mo", "Ni", "Ni", "Ni", "Ni", "Ni", "Ni"], "cartesian_positions_angstrom": [[7.486, 6.569, -12.763], [4.508, 0.53, -12.742], [0.587, 4.243, -12.702], [5.17, 5.792, -12.679], [6.764, 1.25, -12.678], [5.949, 3.498, -12.71], [3.629, 2.85, -12.634], [1.412, 1.991, -12.553], [2.826, 5.102, -12.575], [2.178, 7.394, -12.424], [0.444, 0.399, -11.12], [3.772, 6.56, -10.974], [6.483, 4.772, -10.924], [5.195, 2.166, -10.857], [6.161, 7.064, -10.8], [3.046, 1.635, -10.755], [0.798, 5.797, -10.698], [7.5, 2.609, -10.666], [1.975, 3.606, -10.582], [4.225, 4.44, -10.524], [2.123, 7.572, -9.654], [4.564, 0.328, -9.32], [2.425, 5.371, -9.139], [1.214, 1.965, -8.977], [5.342, 5.791, -8.953], [6.174, 2.06, -8.838], [1.956, 3.745, -7.503], [5.785, 3.939, -7.48], [5.757, 0.084, -7.458], [1.91, 0.018, -7.498], [3.866, 3.817, -6.127], [3.828, 0.025, -6.113], [0.022, 3.888, -6.131], [-0.003, -0.037, -6.143], [3.846, 5.77, -4.76], [3.846, 1.923, -4.76], [0.0, 5.77, -4.76], [0.0, 1.923, -4.76], [5.77, 1.923, -3.4], [5.77, 5.77, -3.4], [1.923, 1.923, -3.4], [1.923, 5.77, -3.4], [5.77, 3.846, -2.04], [5.77, 7.693, -2.04], [1.923, 3.846, -2.04], [1.923, 7.693, -2.04], [0.0, 0.0, -0.68], [0.0, 3.846, -0.68], [3.846, 0.0, -0.68], [3.846, 3.846, -0.68], [0.0, 1.923, 0.68], [0.0, 5.77, 0.68], [3.846, 1.923, 0.68], [3.846, 5.77, 0.68], [1.923, 5.77, 2.04], [1.923, 1.923, 2.04], [5.77, 5.77, 2.04], [5.77, 1.923, 2.04], [1.923, 7.693, 3.4], [1.923, 3.846, 3.4], [5.77, 7.693, 3.4], [5.77, 3.846, 3.4], [3.846, 3.846, 4.76], [3.846, 0.0, 4.76], [0.0, 3.846, 4.76], [0.0, 0.0, 4.76], [3.951, 5.763, 6.085], [3.717, 1.925, 6.099], [7.752, 5.782, 6.158], [7.558, 1.924, 6.148], [1.82, 1.741, 7.47], [2.072, 5.542, 7.426], [5.58, 1.895, 7.467], [5.821, 5.94, 7.516], [5.836, 3.996, 8.749], [1.91, 3.738, 8.997], [7.498, 2.286, 9.057], [5.637, 0.051, 9.066], [2.547, 6.952, 9.199], [2.365, 1.489, 9.551], [6.797, 6.212, 10.768], [4.03, 0.096, 10.708], [2.397, 5.119, 10.808], [0.191, 4.17, 10.824], [5.615, 3.603, 10.899], [3.37, 2.93, 10.911], [1.306, 7.337, 10.955], [6.391, 0.972, 10.968], [4.659, 5.665, 11.262], [0.797, 1.796, 11.298], [1.657, 3.45, 12.64], [2.469, 1.123, 12.664], [7.025, 2.688, 12.775], [5.502, 7.225, 12.778], [3.154, 6.522, 12.777], [0.841, 5.762, 12.826], [4.787, 1.813, 12.781], [3.935, 4.157, 12.778], [6.279, 4.929, 12.844], [0.056, 0.333, 12.907], [3.19, 2.645, 14.592], [7.005, 6.493, 14.659], [4.691, 5.718, 14.658], [0.904, 1.886, 14.632], [3.936, 0.339, 14.613], [0.094, 4.172, 14.637], [6.251, 1.102, 14.646], [2.395, 4.913, 14.599], [5.489, 3.404, 14.616], [1.664, 7.249, 14.63], [3.177, 6.49, 16.489], [7.019, 2.666, 16.482], [4.71, 1.878, 16.494], [0.863, 5.714, 16.478], [3.946, 4.175, 16.484], [0.081, 0.339, 16.474], [6.252, 4.937, 16.495], [2.405, 1.088, 16.474], [5.49, 7.26, 16.487], [1.658, 3.416, 16.482], [3.176, 2.628, 18.311], [7.028, 6.519, 18.381], [4.756, 5.706, 18.331], [0.845, 1.897, 18.308], [3.937, 0.307, 18.33], [0.067, 4.203, 18.386], [6.25, 1.076, 18.352], [2.41, 4.94, 18.329], [5.524, 3.396, 18.374], [1.646, 7.279, 18.309]]}}], "notes_on_the_results": {"notes": ["in all of its cells the two crystals have mixed, so the interface isn't abrupt: the barrier there is that of the mixed layer found, and not of the contact's own crystal and face, and the interface energy includes the heat of that reaction, as far as this thin cell and short search let it go", "the search could add or remove atoms at the chemical potentials given, as if from a reservoir, and the interface energy includes what that gained; had the two crystals been their only source, with pure elements left over, the same cells would give −0.20 J/m², or less if those elements reacted in turn"]}, "run_times": ["structure search with the learned potential PET-MAD, 3 runs (130 to 251 atoms): 579 to 874 s each on 16 vCPUs (AMD EPYC, Intel Xeon).", "r²SCAN relaxation in our DFT code, 2 runs (130 to 142 atoms): 80 to 174 s each on 16 vCPUs (AMD EPYC).", "r²SCAN single point in our DFT code (142 atoms): 1,701 s on 16 vCPUs (AMD EPYC).", "r²SCAN single point in our DFT code (130 atoms): 198 s on 16 vCPUs (AMD EPYC)."]}